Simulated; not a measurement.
{"formula": "BaO", "space_group": "Fm-3m", "property": "electronic permittivity and Born charges", "method": {"name": "HSE06 perturbation theory, with the ions held, on the structure from r²SCAN", "program": "dft", "known_error": "In our tests of HSE06 on 19 crystals without moments, the electronic permittivity was typically 2% from the measured one, and at worst 35% too low."}, "notes": ["The indices and the reflectance, at normal incidence, hold well below the gap and above the vibrations, and the polarisability is by Clausius and Mossotti's relation.", "The structure's stability wasn't tested in HSE06.", "The remaining notes are on the crystal's structure and ground state.", "The gap in r²SCAN is typically 20 to 30% too narrow, by our tests."], "structure": {"cell": {"a": 5.544}, "sites": [["Ba", "4a", 0, 0, 0], ["O", "4b", 0.5, 0.5, 0.5]], "relaxed_in": "r²SCAN", "starting_structure": "a measured one from the Crystallography Open Database"}, "values": {"electronic_permittivity": 3.67, "refractive_index": 1.92, "principal_refractive_indices": [1.916, 1.916, 1.916], "birefringence": 0.0, "reflectance_below_the_gap": 0.099, "electronic_polarisability_Å3_per_formula_unit": 4.79, "electronic_permittivity_tensor": [[3.67, 0, 0], [0, 3.67, 0], [0, 0, 3.67]], "born_charges_e": [{"site": "Ba", "mean": 2.67}, {"site": "O", "mean": -2.67}]}, "measured": ["The measured electronic permittivity is 3.83 (quoted on the web site homepages.ucl.ac.uk).", "Measured: electronic permittivity 3.9 (square of refractive index).", "Measured: electronic permittivity 4 (square of refractive index).", "Measured: refractive index 1.98 (at 589.3 nm, 293 K).", "Measured: refractive index 1.98 (at 589 nm, made by fusion)."], "ground_state": {"method": "r²SCAN", "program": "dft", "energy_above_hull_meV_per_atom": 0, "magnetic_order": "none"}, "run_times": {"this_property": ["HSE06 single point (2 atoms, 5×5×5 k-mesh): 3 s on 16 vCPUs (Intel Xeon).", "HSE06 DFPT permittivity and Born charges with their ground state (2 atoms, 5×5×5 k-mesh, 6×6×6 k-mesh for the field's response in a reduced basis, 3×3×3 k-mesh for the exact exchange in that response): 13 s on 16 vCPUs (Intel Xeon).", "Together these used 4.3 vCPU-minutes."]}}